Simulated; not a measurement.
{"formula": "BaInGe", "space_group": "P3m1", "property": "electric field gradients and quadrupole couplings", "method": {"name": "r²SCAN", "program": "dft", "known_error": "In our tests on 74 crystals, 83 quadrupole couplings of various elements lay typically 10% from the measured ones, and within 25% four times in five, though small ones can be far off."}, "notes": ["The gradients are for atoms at rest. Vzz is the tensor's principal value of largest size. A coupling is the size of eQVzz/h, for the isotope's tabulated quadrupole moment Q (Stone, IAEA, INDC(NDS)-0833, 2021).", "Spin–orbit coupling is left out, which can move the gradients at and beside In. In our tests it moved some heavy elements' by next to nothing, and Bi's in Bi₂Se₃ by over half."], "caution": "Some of these results are doubtful; see the notes after them.", "structure": {"cell": {"a": 4.583, "c": 5.236}, "sites": [["Ba", "1a", 0, 0, 0], ["In", "1b", "1/3", "2/3", 0.4586], ["Ge", "1c", "2/3", "1/3", 0.578]], "relaxed_in": "r²SCAN", "starting_structure": "a calculated one from the Materials Project"}, "values": {"sites": {"Ba": {"Vzz_1e21_V_per_m2": 2.55, "asymmetry": 0.0, "isotope": "137Ba", "quadrupole_coupling_size_MHz": 14.5, "highest_NQR_line_MHz": 7.27}, "In": {"Vzz_1e21_V_per_m2": -0.18, "asymmetry": 0.0, "Vzz_axis": "along c", "isotope": "115In", "quadrupole_coupling_size_MHz": 3.45, "highest_NQR_line_MHz": 0.574}, "Ge": {"Vzz_1e21_V_per_m2": -1.11, "asymmetry": 0.0, "isotope": "73Ge", "quadrupole_coupling_size_MHz": 5.27, "highest_NQR_line_MHz": 0.879}}}, "ground_state": {"method": "r²SCAN", "program": "dft", "energy_above_hull_meV_per_atom": 31, "magnetic_order": "none"}, "notes_on_the_results": {"notes": ["At In, a coarser mesh of k-points changes the gradient by 9%.", "By Löwdin's projections, In's p orbital along the axis of Vzz holds 0.78 electrons, and the two across it 0.65 each on average. These counts move charge from anions to cations, so they compare only between sites with like neighbours, and to about 0.03 electron. In our tests an imbalance of under 0.2 electron followed the gradient poorly.", "At Ba and Ge, a coarser mesh of k-points may change the gradient by up to a quarter, or by 0.04 × 10²¹ V/m² where it is small.", "The remaining notes are on the crystal's structure and ground state.", "Another structure of this formula, one built by analogy with a form of BaGaGe, in space group P6_3/mmc, lies 12 meV per atom below the crystal."]}, "run_times": {"this_property": ["r²SCAN single point with electric field gradients (3 atoms, 12,936 k-points): 24 s on 16 vCPUs (AMD EPYC).", "r²SCAN single point with electric field gradients (3 atoms, 5,184 k-points): 38 s on 4 vCPUs (AMD EPYC).", "r²SCAN single point (3 atoms, 2,250 k-points): 23 s on 4 vCPUs (AMD EPYC).", "Together these used 10 vCPU-minutes."]}}